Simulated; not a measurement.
{"formula": "SrFeBP2O8(OH)2", "space_group": "C2/c", "property": "dielectric response", "method": {"name": "r²SCAN+U (U = 2.5 eV on Fe) finite displacements for the vibrations and the Born charges, by forces and Berry phases, and HSE06 perturbation theory for the electronic permittivity, at 0 K, in its magnetic order and averaged over that order's domains", "program": "dft", "known_error": "In our tests of this method on magnetic insulators in which HSE06 gave a value, most of them with a U, the electronic permittivity was typically 5% from the measured one (12 crystals, whose mean errors reached 10%), and the static one typically 7% (15, many measured at room temperature, whose mean errors reached 21%), but no tested crystal was molecular or hydrogen-bonded."}, "notes": ["Perturbation theory here doesn't take r²SCAN with spin, so the electronic permittivity is HSE06's, on the same structure.", "Harmonic stretches of bonds to H lie several per cent above the real ones.", "Any group that turns in the real crystal, and would add to the static permittivity, is held here in one orientation.", "The indices and the reflectance, at normal incidence, hold well below the gap and above the vibrations, and the polarisability is by Clausius and Mossotti's relation. A single permittivity is a mean over directions, and the single index and the reflectance follow from the mean electronic permittivity. The principal indices are listed lowest first, and the birefringence is their spread.", "Tensors have x along a and y in the plane of a and b, and a Born tensor is that of the atom at its site's listed position, with a row for each direction of the field. An element's sites are numbered in the structure's order.", "The listed frequencies are harmonic, at Γ and transverse, with each degenerate set given once. Stability away from Γ wasn't calculated.", "The remaining notes are on the crystal's structure and ground state.", "In our tests on oxides, the gap in r²SCAN with a U missed measured ones by 0.5 eV on average, and was about as often too wide as too narrow.", "r²SCAN+U can choose the wrong magnetic order, or give one to a crystal that really has none."], "values": {"static_permittivity": 7.87, "electronic_permittivity": 2.92, "ionic_permittivity": 4.95, "refractive_index": 1.71, "principal_refractive_indices": [1.684, 1.721, 1.723], "birefringence": 0.039, "reflectance_below_the_gap": 0.069, "electronic_polarisability_Å3_per_formula_unit": 16.8, "static_permittivity_tensor": [[7.99, 0, 0.01], [0, 7.55, 0], [0.01, 0, 8.07]], "electronic_permittivity_tensor": [[2.88, 0, -0.06], [0, 2.97, 0], [-0.06, 0, 2.91]], "born_charges_e": [{"site": "Sr", "mean": 2.61, "tensor": [[2.69, 0, -0.04], [0, 2.54, 0], [-0.01, 0, 2.61]]}, {"site": "Fe", "mean": 3.72, "tensor": [[3.29, -0.27, -0.34], [0.55, 3.85, -0.01], [-0.1, 0.07, 4.02]]}, {"site": "H", "mean": 0.71, "tensor": [[1.08, -0.51, -0.17], [-0.47, 0.67, 0.06], [-0.03, -0.02, 0.36]]}, {"site": "B", "mean": 2.67, "tensor": [[2.68, 0, 0.53], [0, 2.77, 0], [0.15, 0, 2.55]]}, {"site": "P", "mean": 3.71, "tensor": [[3.59, -0.64, 0], [-0.46, 3.8, 0.44], [-0.29, 0.35, 3.73]]}, {"site": "O1", "mean": -1.57, "tensor": [[-1.64, 0.09, -0.27], [-0.09, -1.44, 0.53], [-0.25, 0.55, -1.64]]}, {"site": "O2", "mean": -1.84, "tensor": [[-2.8, 0.46, -0.51], [0.39, -1.63, -0.02], [-0.44, 0, -1.09]]}, {"site": "O3", "mean": -1.68, "tensor": [[-1.43, 0.52, -0.16], [0.34, -1.68, 0.33], [-0.07, 0.35, -1.93]]}, {"site": "O4", "mean": -1.92, "tensor": [[-1.57, -0.38, 0.35], [-0.44, -2.6, 0.72], [0.41, 0.87, -1.58]]}, {"site": "O5", "mean": -1.91, "tensor": [[-1.57, 0.16, 0.68], [0.15, -1.71, -0.84], [0.66, -0.7, -2.44]]}], "infrared_active_frequencies_cm-1": [116, 125, 146, 148, 157, 166, 175, 188, 202, 204, 208, 224, 230, 266, 270, 274, 278, 339, 351, 379, 382, 400, 403, 448, 495, 499, 521, 536, 537, 565, 588, 626, 650, 721, 755, 792, 858, 936, 937, 970, 993, 997, 1011, 1027, 1070, 1136, 1145, 1299, 1328, 3187, 3198], "permittivity_that_each_adds": [0.14, 0.33, 0.24, 0.05, 0.33, 0.01, 0.1, 0.15, 0.05, 0.0, 0.38, 0.21, 0.63, 0.03, 0.04, 0.0, 0.03, 0.31, 0.2, 0.2, 0.15, 0.0, 0.02, 0.02, 0.01, 0.06, 0.07, 0.05, 0.01, 0.03, 0.14, 0.0, 0.04, 0.01, 0.04, 0.03, 0.0, 0.04, 0.21, 0.11, 0.2, 0.12, 0.01, 0.02, 0.0, 0.05, 0.03, 0.0, 0.02, 0.03, 0.01], "other_optical_frequencies_cm-1": [67, 88, 110, 139, 141, 166, 184, 194, 199, 204, 215, 218, 247, 280, 302, 343, 372, 380, 385, 425, 446, 495, 499, 529, 532, 534, 560, 584, 622, 638, 724, 785, 803, 854, 922, 943, 972, 983, 1020, 1037, 1084, 1099, 1136, 1160, 1293, 1327, 3196, 3206], "highest_polar_longitudinal_frequency_cm-1": 3233}, "structure": {"cell": {"a": 10.43, "b": 8.331, "c": 9.336, "beta": 117.18}, "sites": [["Sr", "4e", 0, 0.1505, 0.25], ["Fe", "4c", 0.25, 0.25, 0], ["H", "8f", 0.0208, 0.305, 0.5911], ["B", "4e", 0, 0.5363, 0.25], ["P", "8f", 0.2187, 0.0641, 0.6787], ["O", "8f", 0.0552, 0.3648, 0.8953], ["O", "8f", 0.1136, 0.4246, 0.2582], ["O", "8f", 0.1431, 0.1911, 0.5538], ["O", "8f", 0.1744, 0.1093, 0.1164], ["O", "8f", 0.1848, 0.083, 0.8221]], "relaxed_in": "r²SCAN+U (U = 2.5 eV on Fe)", "starting_structure": "a calculated one from the Materials Project"}, "ground_state": {"method": "r²SCAN+U", "program": "dft", "energy_above_hull_meV_per_atom": 0, "magnetic_order": "antiferromagnetic"}, "notes_on_the_results": {"notes": ["Of the 4.95 that the ions add to the mean permittivity, 0.63 comes from the vibration at 230 cm⁻¹ (kinetic energy 59% Fe and 32% O). The lowest vibration that adds 0.1 or more is at 116 cm⁻¹ (45% Sr, 29% O, 12% Fe and 12% P), and adds 0.14. The polar vibrations' mean frequency, weighted by what each adds and taken over inverse squares, is 219 cm⁻¹.", "The lowest optical vibration's kinetic energy is 65% Sr and 28% O, and the highest one's 94% H.", "The structure's symmetry forbids piezoelectricity.", "For comparison, the crystal was relaxed again and calculated wholly in PBEsol, with a U of 3.5 eV on Fe. Its volume there is 0.4% smaller. Its gap on the k-mesh is then 2.30 eV. That gives a mean electronic permittivity of 3.38 and a static one of 8.96, with the lowest vibration at 67 cm⁻¹. That relaxation, and any run in PBEsol with phonons or Berry phases, count in this record's times, but not in its values.", "The remaining notes are on the crystal's structure and ground state.", "The crystal's relaxation began in space group P-1 with 34 atoms in the primitive cell, and ended within 0.03 Å of the higher symmetry of space group C2/c."]}, "run_times": {"this_property": ["r²SCAN+U finite-difference Γ-point phonons with their ground state (34 atoms, 48 k-points, spin-polarised): 33 min on 16 vCPUs (Intel Xeon).", "r²SCAN+U single point with Berry-phase polarisation, 103 runs (34 atoms, 75 k-points, spin-polarised): 15 to 91 s each on 16 vCPUs, summing to 65 min.", "HSE06 single point (34 atoms, 18 k-points, spin-polarised): 28 s on 16 vCPUs (AMD EPYC).", "HSE06 DFPT permittivity and Born charges with their ground state (34 atoms, 18 k-points, further k-points of its own for the field's response, spin-polarised): 11 min on 32 vCPUs (Intel Xeon).", "PBEsol+U single point, 2 runs (34 atoms, spin-polarised): 13 s (36 k-points) and 30 s (120 k-points) on 16 vCPUs (Intel Xeon).", "PBEsol+U relaxation (34 atoms, 36 k-points, spin-polarised, 7 steps): 30 s on 16 vCPUs (Intel Xeon).", "PBEsol+U single point with band energies, 2 runs (34 atoms, 120 k-points, spin-polarised): 32 s (bands at 146 k-points) and 66 s (bands at 39 k-points) on 16 vCPUs.", "PBEsol+U DFPT Γ-point phonons, permittivity and Born charges with their ground state (34 atoms, 48 k-points, further k-points of its own for the field's response, spin-polarised): 7.5 min on 16 vCPUs (Intel Xeon).", "Together these used 35 vCPU-hours."]}}